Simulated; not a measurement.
{"formula": "CrNiSb2", "space_group": "P-3m1", "property": "Mössbauer parameters", "of": {"nucleus": "121Sb"}, "method": {"name": "r²SCAN", "program": "dft", "known_error": "In our tests its isomer shifts missed 16 measured ones by 0.5 mm/s on average, and its quadrupole couplings missed 83 measured ones of various elements, three of them Sb's, by 10% in the median."}, "notes": ["The parameters are for atoms at rest. Velocities are for the γ ray of 37.13 keV. The coupling is eQVzz, for the ground level's tabulated quadrupole moment Q of −543 mb (Stone, IAEA, INDC(NDS)-0833, 2021).", "The hyperfine field rests on the calculated magnetic order, leaves out its orbital and dipolar parts, and isn't given as a value. At Sb in Pd₂MnSb it was 15% too large (Phys. Rev. C 13, OSTI 7362589).", "The isomer shift is against InSb, from the density at the nucleus by a straight line that is fitted to the measured shifts of 16 sites. In our tests that line put InSb itself at +0.47 mm/s, and not at zero. How well it ranks similar crystals hasn't been tested.", "Spin–orbit coupling is left out, which can move the gradients at and beside Sb. In our tests it moved some heavy elements' by next to nothing, and Bi's in Bi₂Se₃ by over half.", "The gradients are those of the magnetic state, whose order, uneven filling of the orbitals or slight distortion can give a site a gradient or an asymmetry that the structure's symmetry forbids.", "The remaining notes are on the crystal's structure and ground state.", "r²SCAN puts the magnetic metals Cr, Fe and Co too low in energy beside many of their compounds, so one that has been made can seem unstable, most of all where that element is among its competing phases.", "r²SCAN can give a metal moments that are too large, or that the real one lacks, and can choose the wrong order."], "structure": {"cell": {"a": 4.026, "c": 5.478}, "sites": [["Cr", "1a", 0, 0, 0], ["Ni", "1b", 0, 0, 0.5], ["Sb", "2d", "1/3", "2/3", 0.2815]], "relaxed_in": "r²SCAN", "starting_structure": "a calculated one from the Alexandria database"}, "values": {"sites": {"Sb": {"isomer_shift_mm_per_s": 0.51, "quadrupole_coupling_mm_per_s": -3.75, "Vzz_1e21_V_per_m2": 8.55, "asymmetry": 0, "Vzz_axis": "along c", "contact_hyperfine_field_T": null}}}, "ground_state": {"method": "r²SCAN", "program": "dft", "energy_above_hull_meV_per_atom": 44, "magnetic_order": "antiferromagnetic"}, "notes_on_the_results": {"notes": ["At Sb the calculation gives a contact hyperfine field of size 11.7 T.", "By Löwdin's projections, Sb's valence shell holds 1.68 s and 3.58 p electrons, of which the p orbital along the axis of Vzz holds 1.14 electrons, and the two across it 1.22 each on average. These counts move charge from anions to cations, so they compare only between sites with like neighbours, and to about 0.03 electron. In our tests an imbalance of under 0.2 electron followed the gradient poorly. In a few test crystals an s electron was worth about −19 mm/s of shift, and a p electron +1."]}, "run_times": {"this_property": ["r²SCAN single point with electric field gradients, 2 runs (8 atoms, spin-polarised): 23 s (1,458 k-points) and 50 s (3,087 k-points) on 16 vCPUs (Intel Xeon).", "r²SCAN single point (8 atoms, 1,734 k-points, spin-polarised): 28 s on 16 vCPUs (Intel Xeon).", "Together these used 27 vCPU-minutes."]}}